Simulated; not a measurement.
{"formula": "Ag2HgGeS4", "space_group": "Pc", "property": "Raman spectrum", "method": {"name": "harmonic modes at Γ, from force constants, Born charges and Raman tensors by perturbation theory in r²SCAN, with Placzek's formula for a powder's areas at 532 nm and 300 K, off resonance", "program": "The DFT code, with our own scripts for the modes, their symmetries and their areas", "known_error": "In our tests on 40 insulators, half of 110 measured Raman lines were met within 1.4%, and nine in ten within 7%; the line of largest area was the one that is measured strongest in 8 of 10 crystals (whose spectra we took from memory), and no efficiency was set against a measured one."}, "notes": ["Strongest means of largest area. Widths aren't calculated, and a narrow line may stand taller.", "Only a few kinds of bond are examined in naming a mode's motion, so it may also stretch others.", "Stability away from Γ wasn't calculated.", "The values leave out spin–orbit coupling.", "The remaining notes are on the crystal's structure and ground state.", "r²SCAN puts Cu's and Ag's filled d levels too high, so such a compound's gap is typically 0.6 to 1.1 eV too narrow, and can close."], "caution": "Some of these results are doubtful; see the notes after them.", "structure": {"cell": {"a": 6.661, "b": 6.928, "c": 10.405, "beta": 129.46}, "sites": [["Ag", "2a", 0, 0.1512, 0], ["Ag", "2a", 0.2283, 0.317, 0.7537], ["Hg", "2a", 0.7211, 0.3116, 0.2383], ["Ge", "2a", 0.491, 0.1822, 0.4975], ["S", "2a", 0.1596, 0.1835, 0.5001], ["S", "2a", 0.3676, 0.3322, 0.267], ["S", "2a", 0.6081, 0.1179, 0.9922], ["S", "2a", 0.8278, 0.3295, 0.7285]], "relaxed_in": "r²SCAN", "starting_structure": "a calculated one from the Materials Project"}, "values": {"lines_allowed_by_symmetry": 45, "strongest_line_cm-1": 352, "strongest_line_percent_of_area": 26, "strongest_line_efficiency_1e-9_per_cm_per_sr": 4300, "total_efficiency_1e-9_per_cm_per_sr": 17000, "lines": [{"frequency_cm-1": 23, "symmetry": "A′", "area_percent_of_strongest": null, "kinetic_energy_and_motion": "Ag 48%, Hg 42%"}, {"frequency_cm-1": 24, "symmetry": "A″", "area_percent_of_strongest": null, "kinetic_energy_and_motion": "Hg 45%, Ag 45%"}, {"frequency_cm-1": 30, "symmetry": "A″", "area_percent_of_strongest": null, "kinetic_energy_and_motion": "Ag 59%, Hg 25%"}, {"frequency_cm-1": 31, "symmetry": "A′", "area_percent_of_strongest": null, "kinetic_energy_and_motion": "Ag 50%, Hg 38%"}, {"frequency_cm-1": 36, "symmetry": "A″", "area_percent_of_strongest": null, "kinetic_energy_and_motion": "Ag 50%, Hg 42%"}, {"frequency_cm-1": 38, "symmetry": "A″", "area_percent_of_strongest": null, "kinetic_energy_and_motion": "Hg 52%, Ag 40%"}, {"frequency_cm-1": 39, "symmetry": "A′", "area_percent_of_strongest": null, "kinetic_energy_and_motion": "Ag 51%, Hg 41%"}, {"frequency_cm-1": 42, "symmetry": "A′", "area_percent_of_strongest": null, "kinetic_energy_and_motion": "Ag 71%, Hg 18%"}, {"frequency_cm-1": 55, "symmetry": "A″", "area_percent_of_strongest": "<1", "kinetic_energy_and_motion": "Ag 44%, Hg 38%"}, {"frequency_cm-1": 56, "symmetry": "A′", "area_percent_of_strongest": 13, "kinetic_energy_and_motion": "Ag 55%, Hg 28%"}, {"frequency_cm-1": 58, "symmetry": "A″", "area_percent_of_strongest": 1, "kinetic_energy_and_motion": "Ag 87%"}, {"frequency_cm-1": 59, "symmetry": "A′", "area_percent_of_strongest": 8, "kinetic_energy_and_motion": "Ag 59%, Hg 23%"}, {"frequency_cm-1": 61, "symmetry": "A″", "area_percent_of_strongest": 2, "kinetic_energy_and_motion": "Ag 70%"}, {"frequency_cm-1": 68, "symmetry": "A′", "area_percent_of_strongest": 1, "kinetic_energy_and_motion": "Ag 69%"}, {"frequency_cm-1": 82, "symmetry": "A″", "area_percent_of_strongest": 1, "kinetic_energy_and_motion": "Ag 73%, Hg 25%"}, {"frequency_cm-1": 108, "symmetry": "A′", "area_percent_of_strongest": 9, "kinetic_energy_and_motion": "Ag 41%, Ge 28%, S 25%"}, {"frequency_cm-1": 113, "symmetry": "A″", "area_percent_of_strongest": 6, "kinetic_energy_and_motion": "Ge 35%, S 31%, Ag 26%; shifts GeS₄ groups"}, {"frequency_cm-1": 121, "symmetry": "A″", "area_percent_of_strongest": 3, "kinetic_energy_and_motion": "Ge 48%, S 30%, Ag 20%; shifts GeS₄ groups"}, {"frequency_cm-1": 124, "symmetry": "A′", "area_percent_of_strongest": 11, "kinetic_energy_and_motion": "Ge 36%, Ag 32%, S 26%"}, {"frequency_cm-1": 139, "symmetry": "A′", "area_percent_of_strongest": 2, "kinetic_energy_and_motion": "Ge 46%, S 25%, Ag 20%; shifts GeS₄ groups"}, {"frequency_cm-1": 148, "symmetry": "A″", "area_percent_of_strongest": "<1", "kinetic_energy_and_motion": "Ge 50%, S 27%, Ag 17%; shifts GeS₄ groups"}, {"frequency_cm-1": 191, "symmetry": "A′", "area_percent_of_strongest": 22, "kinetic_energy_and_motion": "S 89%; turns GeS₄ groups"}, {"frequency_cm-1": 198, "symmetry": "A″", "area_percent_of_strongest": 10, "kinetic_energy_and_motion": "S 88%; turns GeS₄ groups"}, {"frequency_cm-1": 203, "symmetry": "A″", "area_percent_of_strongest": 2, "kinetic_energy_and_motion": "S 91%; turns GeS₄ groups"}, {"frequency_cm-1": 209, "symmetry": "A′", "area_percent_of_strongest": 7, "kinetic_energy_and_motion": "S 89%; turns GeS₄ groups"}, {"frequency_cm-1": 215, "symmetry": "A″", "area_percent_of_strongest": 2, "kinetic_energy_and_motion": "S 85%; turns GeS₄ groups"}, {"frequency_cm-1": 222, "symmetry": "A″", "area_percent_of_strongest": 6, "kinetic_energy_and_motion": "S 86%; bends GeS₄ groups"}, {"frequency_cm-1": 225, "symmetry": "A′", "area_percent_of_strongest": 11, "kinetic_energy_and_motion": "S 89%; bends GeS₄ groups"}, {"frequency_cm-1": 228, "symmetry": "A′", "area_percent_of_strongest": 8, "kinetic_energy_and_motion": "S 86%; bends GeS₄ groups"}, {"frequency_cm-1": 232, "symmetry": "A″", "area_percent_of_strongest": 5, "kinetic_energy_and_motion": "S 92%; bends GeS₄ groups"}, {"frequency_cm-1": 240, "symmetry": "A′", "area_percent_of_strongest": 78, "kinetic_energy_and_motion": "S 92%; turns GeS₄ groups"}, {"frequency_cm-1": 249, "symmetry": "A′", "area_percent_of_strongest": 38, "kinetic_energy_and_motion": "S 90%; bends GeS₄ groups"}, {"frequency_cm-1": 255, "symmetry": "A″", "area_percent_of_strongest": 10, "kinetic_energy_and_motion": "S 94%; bends GeS₄ groups"}, {"frequency_cm-1": 257, "symmetry": "A′", "area_percent_of_strongest": 6, "kinetic_energy_and_motion": "S 87%; bends GeS₄ groups"}, {"frequency_cm-1": 266, "symmetry": "A″", "area_percent_of_strongest": 1, "kinetic_energy_and_motion": "S 93%; bends GeS₄ groups"}, {"frequency_cm-1": 273, "symmetry": "A′", "area_percent_of_strongest": 7, "kinetic_energy_and_motion": "S 92%; bends GeS₄ groups"}, {"frequency_cm-1": 278, "symmetry": "A″", "area_percent_of_strongest": 3, "kinetic_energy_and_motion": "S 93%; bends GeS₄ groups"}, {"frequency_cm-1": 349, "symmetry": "A″", "area_percent_of_strongest": "<1", "kinetic_energy_and_motion": "S 99%; stretches Ge–S symmetrically"}, {"frequency_cm-1": 352, "symmetry": "A′", "area_percent_of_strongest": 100, "kinetic_energy_and_motion": "S 100%; stretches Ge–S symmetrically"}, {"frequency_cm-1": 358, "symmetry": "A′", "area_percent_of_strongest": 2, "kinetic_energy_and_motion": "S 70%, Ge 30%; stretches Ge–S antisymmetrically"}, {"frequency_cm-1": 360, "symmetry": "A′", "area_percent_of_strongest": 1, "kinetic_energy_and_motion": "S 70%, Ge 30%; stretches Ge–S antisymmetrically"}, {"frequency_cm-1": 366, "symmetry": "A″", "area_percent_of_strongest": "<1", "kinetic_energy_and_motion": "S 69%, Ge 31%; stretches Ge–S antisymmetrically"}, {"frequency_cm-1": 368, "symmetry": "A″", "area_percent_of_strongest": 2, "kinetic_energy_and_motion": "S 69%, Ge 31%; stretches Ge–S antisymmetrically"}, {"frequency_cm-1": 371, "symmetry": "A′", "area_percent_of_strongest": 3, "kinetic_energy_and_motion": "S 73%, Ge 27%; stretches Ge–S antisymmetrically"}, {"frequency_cm-1": 379, "symmetry": "A″", "area_percent_of_strongest": "<1", "kinetic_energy_and_motion": "S 68%, Ge 32%; stretches Ge–S antisymmetrically"}], "optical_modes_by_where_symmetry_allows_them": {"Raman and infrared": "22A′ + 23A″"}, "mean_electronic_permittivity": 7.34}, "ground_state": {"method": "r²SCAN", "program": "dft", "energy_above_hull_meV_per_atom": 0, "magnetic_order": "none"}, "notes_on_the_results": {"notes": ["Its lines under 50 cm⁻¹ aren't counted among the strongest, in the shares or in the efficiencies. They lie close to the laser's own line, and their areas go nearly as the inverse square of an unsure frequency. As calculated, and in percent of the strongest line above 50 cm⁻¹, those areas are 21 at 23, 8 at 24, 12 at 30, 17 at 31, 3 at 36, 3 at 38, 2 at 39 and 5 at 42 cm⁻¹.", "The line at 240 cm⁻¹ is 78% as strong as the strongest, so the calculation's error could make them change places.", "In the vibration at 352 cm⁻¹, with the largest move of an atom taken as 0.1 Å, the first-order changes of length include +0.08 to +0.10 Å for Ge–S (2.22 to 2.24 Å long), −0.04 to −0.03 Å for Ag–S (2.51 to 2.59 Å long, and changing most at 2.57) and −0.05 to −0.04 Å for Hg–S (2.54 to 2.61 Å long).", "For the three strongest lines above 50 cm⁻¹, the sites with at least 15% of the kinetic energy are: S3 (29%), S2 (28%), S4 (22%) and S1 (20%) in the A′ line at 352 cm⁻¹; S2 (42%) and S1 (35%) in the A′ line at 240 cm⁻¹; S3 (68%) in the A′ line at 249 cm⁻¹. An element's sites are numbered in the structure's order.", "With a least direct gap of only 0.87 eV in r²SCAN, the Raman strengths are rough, and in our test a gap of 1.2 eV gave ZnO the wrong strongest line. They grow fast as a gap narrows, so any error in the gap shows in them, and a laser of 2.33 eV that is near the real gap, or above it, gives other strengths, by resonance.", "Polar modes are given at their transverse frequencies, with only the Raman area that is scattered within about 15 cm⁻¹ of those. Their longitudinal and oblique waves scatter at other frequencies, up to 392 cm⁻¹, and are left out of the lines, the total and the shares."]}, "run_times": {"this_property": ["r²SCAN DFPT Γ-point phonons, permittivity and Born charges with their ground state (16 atoms, 72 k-points, 294-point k-mesh for the density and further k-points of its own for the field's response): 9.4 min on 16 vCPUs (Intel Xeon).", "r²SCAN DFPT Raman tensors and χ⁽²⁾ with their ground state (16 atoms, 48 k-points, 480-point k-mesh for the density and further k-points of its own for the field's response): 45 min on 16 vCPUs (AMD EPYC).", "Together these used 14 vCPU-hours."]}}